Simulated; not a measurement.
{"formula": "KSnBr3", "space_group": "Cmcm", "property": "effective masses", "method": {"name": "r²SCAN+rVV10 without spin–orbit coupling or phonons, as the bare bands' conductivity masses, averaged over each edge's carriers at 300 K", "program": "The DFT code and BoltzTraP2 26.3.1", "known_error": "In our tests against HSE06 with spin–orbit coupling, r²SCAN's mean masses were 8% off for the electrons of 12 semiconductors and 13% off for the holes of nine, which were mostly too light."}, "notes": ["A carrier's mass is the harmonic mean over directions.", "The distance to the next band is the least at one k-point, among the states within 0.1 eV of the edge.", "Spin–orbit coupling on its heavy atoms can change the masses markedly.", "Coordinates of k are in the reciprocal axes of the conventional cell.", "The remaining notes are on the crystal's structure and ground state.", "The gap of a halide in r²SCAN+rVV10 is typically 25 to 35% too narrow, by our tests.", "With spin–orbit coupling a gap in r²SCAN+rVV10 is usually too narrow, so it needn't be nearer the real one than the gap without."], "caution": "The crystal's structure or ground state is in some doubt; see the notes after the results.", "structure": {"cell": {"a": 4.316, "b": 13.951, "c": 10.934}, "sites": [["K", "4c", 0, 0.2495, 0.25], ["Sn", "4a", 0, 0, 0], ["Br", "4c", 0, 0.9239, 0.25], ["Br", "8f", 0, 0.358, 0.5571]], "relaxed_in": "r²SCAN+rVV10", "starting_structure": "a calculated one from the Open Quantum Materials Database"}, "values": {"electron_mass_mₑ": 0.53, "electron_masses_by_direction_mₑ": {"along a": 0.35, "along c": 0.45, "along b": 1.8}, "electron_density_of_states_mass_mₑ": 1.1, "effective_density_of_conduction_states_at_300_K_per_cm3": 2.7e+19, "conduction_bottom_at": "zone-boundary point k = (0, 1, 0)", "distance_to_the_next_conduction_band_eV": 0.0, "hole_mass_mₑ": 0.61, "hole_masses_by_direction_mₑ": {"along c": 0.38, "along a": 0.85, "along b": 0.87}, "hole_density_of_states_mass_mₑ": 0.98, "effective_density_of_valence_states_at_300_K_per_cm3": 2.4e+19, "valence_top_at": "near k = (0.27, 0, 0)", "distance_to_the_next_valence_band_eV": 0.65}, "ground_state": {"method": "r²SCAN+rVV10", "program": "dft", "energy_above_hull_meV_per_atom": 15, "magnetic_order": "none"}, "notes_on_the_results": {"notes": ["The remaining notes are on the crystal's structure and ground state.", "Another structure of this formula, one from the Materials Project in space group Pnma, lies 11 meV per atom below the crystal."]}, "run_times": {"this_property": ["r²SCAN+rVV10 single point with band energies, 6 runs (10 atoms, 48 k-points): from 10 s (bands at 42 k-points) to 31 s (bands at 320 k-points) on 16 vCPUs, summing to 92 s.", "BoltzTraP2, band interpolation and Boltzmann transport (10 atoms, 3 bands, 685 irreducible k-points): 15 s on 4 vCPUs (AMD EPYC).", "Together these used 26 vCPU-minutes."]}}